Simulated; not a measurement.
{"formula": "CrMnRh2", "space_group": "P4/mmm", "property": "optical response and colour of a metal", "method": {"name": "r²SCAN", "program": "dft", "known_error": "In our tests on 21 metals, its reflectance near 633 nm missed the measured one by 4 percentage points in the median, but by 19 to 28 in copper, TiN and AuAl₂, and in an earlier test by 38 in VN."}, "notes": ["The spectrum is that of independent particles, without local fields or spin–orbit coupling. The free electrons' damping isn't calculated, but taken as 0.1 eV. The transitions between bands are smeared by 0.1 eV, and their lifetimes, which would smooth peaks and dips, are left out.", "A reflectance is a flat surface's at normal incidence, and the colour is that of its mirror reflection in daylight. They and ε are means over polarisations. The film is free-standing and has that mean ε, and the sunlight is AM1.5G. The sphere is far smaller than the wavelength, and a value for a range is a mean over photon energy. The dip is the lowest clear local minimum from 390 to 750 nm, and its place is only rough.", "These are the figures of the magnetic order that is given, and can change much with that order. The plasma energy and colour can be far off if the moments are false.", "The lowest plasmon is taken as the first energy at which ε₁ rises through zero with an ε₂ under 2, or under 5 if that zero is sharp. The strongest peak of energy loss can lie far higher. Over 8 eV ε₁ often grazes zero, so the plasmon can be many eV wide, and another zero could have counted. Its energy hasn't been tested against measurement.", "The remaining notes are on the crystal's structure and ground state.", "r²SCAN can give a metal moments that are too large, or that the real one lacks, and can choose the wrong order."], "values": {"unscreened_plasma_energy_of_free_electrons_eV": 5.61, "polarisation_of_plasmon_and_onset": "none, as they are those of the mean ε", "lowest_plasmon_eV": 10.32, "interband_onset_eV": null, "reflectance_percent": {"450 nm": 64, "550 nm": 59, "633 nm": 58, "650 nm": 57}, "permittivity_at_633_nm": {"ε1": 2.5, "ε2": 28}, "dip_in_reflectance": {"wavelength_nm": 670, "reflectance_percent": 57}, "interband_ε2": {"0.5 eV": 50, "0.75 eV": 55, "1 eV": 41, "1.25 eV": 42, "1.5 eV": 35, "2 eV": 27, "3 eV": 25, "5 eV": 6.7}, "colour_CIELAB": {"L*": 81, "a*": 1, "b*": -4, "C*": 5}, "sunlight_absorbed_by_an_opaque_piece_percent": 35, "daylight_through_a_10_nm_film_percent": 15, "width_of_hyperbolic_range_eV": 0.0, "absorption_of_a_small_sphere_in_water_um2_per_um3": {"400 to 700 nm": 8.9, "700 to 1350 nm": 4.0}, "mean_interband_ε2_from_800_to_2500_nm": 44}, "structure": {"cell": {"a": 3.871, "c": 3.636}, "sites": [["Cr", "1a", 0, 0, 0], ["Mn", "1c", 0.5, 0.5, 0], ["Rh", "2e", 0, 0.5, 0.5]], "relaxed_in": "r²SCAN", "starting_structure": "a calculated one from the Alexandria database"}, "ground_state": {"method": "r²SCAN", "program": "dft", "energy_above_hull_meV_per_atom": 0, "magnetic_order": "ferrimagnetic"}, "notes_on_the_results": {"notes": ["The mean ε₁ first rises through zero at 1.79 eV, but with an ε₂ of 24 that is too damped to count as a plasmon. The lowest zero that is sharp, or has little loss, is the plasmon at 10.32 eV.", "Up to 8 eV, the mean ε₂ of the transitions between bands has a local peak of 32 at 2.6 eV. It is already over 1 at 0.3 eV, the lowest energy that is looked at, so no onset is given. A clear window, in which it stays under 1 just above the plasmon, is looked for only where the plasmon lies under 5 eV.", "At 633 nm, by axis, ε is −0.61 + 27i across c and 8.7 + 29i along c. Depending on the polarisation, it reflects 59% across c and 56% along c, a contrast of 3 points.", "The absorption of a small sphere of it in water has no strong, clear peak between 0.5 and 5 eV, but rises to 66 μm² per μm³ by 5 eV. The sphere's plasmon needs ε₁ near −3.5 and a small ε₂.", "From 1.55 eV to 2.10 eV, ε₁ is negative for one polarisation and positive for another, and that is the widest of several such stretches. But to count as hyperbolic it has to be larger in size than ε₂ in both, and no such range is 0.05 eV wide. Within that stretch it comes nearest at 1.72 eV, where ε is −9.2 + 26i across c and 7.6 + 22i along c."]}, "run_times": {"this_property": ["r²SCAN single point with independent-particle optics (4 atoms, 3,744 k-points, 38 empty bands, k·p interpolation between the k-points, spin-polarised): 11 min on 4 vCPUs (AMD EPYC)."]}}